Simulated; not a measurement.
{"formula": "Al2Ti7O15", "space_group": "C2/m", "property": "surface energy and work function", "of": {"face": "(0 0 1)", "termination": "half a plane of O, with 2 O at 0.97 Å beneath it as cut"}, "method": {"name": "r²SCAN on a slab", "program": "dft", "known_error": "In our r²SCAN tests on four faces of Fe and Ni, work functions were 0.25 to 1.0 eV too low, and Fe's mean surface energy matched measurement; other magnets' are untested."}, "notes": ["The slab was started in the crystal's magnetic order, and no other was tried at the face.", "The surface stress is rough: in our test on one face of a metal, it went from 0.8 to 1.9 N/m with the mesh and the thickness.", "The moments are sizes, for each element's outermost atoms, however deep those lie. Each is within a sphere whose radius is about 0.4 of its atom's shortest bond, so a change in that bond at the face changes the value by that alone.", "The cut leaves half of one plane on each side, and a face that ends in a whole plane can have very different values.", "The cut breaks 14.9 Ti–O (2.07 Å) bonds per nm², for the two new faces together.", "In r²SCAN+U (U = 1.4 eV on Ti) the crystal is a metal. Here it's relaxed and cut without the U, since our slabs can't be started from the orbitals that it fills with one. The slab's d or f electrons may still have settled in other orbitals than the crystal's, which isn't checked directly.", "The slab's atoms weren't shaken in DFT, so any distortion that orders the orbitals at the face may have been missed. In our tests with a U on six faces whose ions have a choice of orbitals, shaking lowered two surface energies, by 12 and 23%.", "The slab is bare and stoichiometric. A learned potential (PET-OMat) chose its cut and starting positions, from which r²SCAN relaxed it. A reconstruction may have been missed, and no other thickness was tried.", "The remaining notes are on the crystal's structure and ground state.", "Without a U, r²SCAN can turn an insulating oxide or halide with moments into a metal.", "r²SCAN can give a metal moments that are too large, or that the real one lacks, and can choose the wrong order."], "caution": "The crystal's structure or ground state is in some doubt; see the notes after the results.", "values": {"surface_energy_J_per_m2": 1.02, "work_function_eV": 3.62, "tensile_surface_stress_averaged_over_directions_N_per_m": 0.4, "outer_atoms_move_out_from_slab_middle_A": {"O": -0.25}, "moment_within_spheres_of_topmost_atoms_μB": {"Ti": 0.35}, "their_moment_within_spheres_in_the_crystal_μB": {"Ti": 0.39}}, "structure": {"cell": {"a": 18.059, "b": 2.968, "c": 9.442, "beta": 98.53}, "sites": [["Al", "4i", 0.1582, 0, 0.7232], ["Ti", "2a", 0, 0, 0], ["Ti", "4i", 0.1886, 0, 0.3845], ["Ti", "4i", 0.3224, 0, 0.9532], ["Ti", "4i", 0.4907, 0, 0.649], ["O", "2c", 0, 0, 0.5], ["O", "4i", 0.0082, 0, 0.2127], ["O", "4i", 0.1877, 0, 0.1859], ["O", "4i", 0.2001, 0, 0.9078], ["O", "4i", 0.2265, 0, 0.6026], ["O", "4i", 0.3817, 0, 0.6062], ["O", "4i", 0.3925, 0, 0.3048], ["O", "4i", 0.4254, 0, 0.9919]], "relaxed_in": "r²SCAN", "starting_structure": "a measured one from the Crystallography Open Database", "slab": {"atoms": 96, "thickness_A": 18.7, "surface_cell": {"a": 5.94, "b": 9.15, "gamma": 99.3}}}, "ground_state": {"method": "r²SCAN", "program": "dft", "energy_above_hull_meV_per_atom": 5, "magnetic_order": "ferromagnetic", "kind_of_order_is_decided_in_this_method": false}, "notes_on_the_results": {"notes": ["Another cut of this face gives 1.09 J/m², as the mean of its two sides.", "The remaining notes are on the crystal's structure and ground state.", "The magnetic order is undecided, since the lowest states are too close to rank with confidence."]}, "run_times": {"this_property": ["The learned potential PET-OMat, first guess at the structure, which DFT may not use (24 atoms): 8 s on 4 vCPUs (AMD EPYC).", "The learned potential PET-OMat, screening and relaxations of candidate slabs, 5 runs: from 9 s (at most 96 atoms) to 5.3 min (at most 96 atoms, 12 faces) on 16 vCPUs (Intel Xeon), summing to 12 min.", "r²SCAN relaxation in a fixed cell, 3 runs (spin-polarised, cell with vacuum): from 16 min (48 atoms, 52 k-points, 7 steps) to 1.8 h (96 atoms, 28 k-points, 13 steps) on 16 vCPUs (AMD EPYC), summing to 3.1 h.", "r²SCAN relaxation in a fixed cell (168 atoms, 8 k-points, spin-polarised, cell with vacuum, 10 steps): 3.9 h on 32 vCPUs (Intel Xeon).", "r²SCAN single point, 5 runs (spin-polarised): from 4.2 min (24 atoms, 912 k-points) to 9.1 min (48 atoms, 114 k-points, cell with vacuum) on 16 vCPUs, summing to 30 min.", "r²SCAN single point, 3 runs (spin-polarised): from 3.2 min (48 atoms, 420 k-points) to 64 min (168 atoms, 18 k-points, cell with vacuum) on 32 vCPUs, summing to 81 min.", "Together these used 227 vCPU-hours.", "These runs were for 4 cuts of its faces together."]}}